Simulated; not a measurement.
{"property": "hyperfine couplings of a paramagnetic defect, as ESR and ENDOR would see them", "host": "α-quartz SiO₂", "formula": "SiO2", "defect": "As on a site of Si next to P on a site of Si", "symbol": "As_Si–P_Si", "charge": -1, "spin_S": "1/2", "method": "Every coupling is calculated by DFT, and not measured, in the plane-wave PAW program VASP 6.6.1 (a patched build), with the tensors as in Szász, Hornos, Marsman and Gali (Phys. Rev. B 88, 075202). Each is under its method's name: the screened hybrid HSE06; DD-PBE0, an unscreened hybrid with a share of 1/ε∞ = 0.417 of exact exchange (with ε∞ from r²SCAN in our DFT code); the meta-GGA r²SCAN; or the GGA PBEsol. With less exact exchange a trapped carrier tends to spread further. The cell has 144 sites, on r²SCAN's lattice from our DFT code, with the Γ point alone, a cutoff of 400 eV and the PAW files As_GW, O, P_GW and Si_GW. The starting structure and the spin came from an earlier search over sites, shapes and spins, in r²SCAN and HSE06 in our DFT code. HSE06 relaxed it at that spin, aiming at forces under 0.05 eV/Å. Each method was then made self-consistent at that one structure and spin, from HSE06's orbitals. The contact term includes VASP's perturbative term for the core's polarisation at O, which VASP finds with a GGA's potential in every method. It leaves out the frozen core's polarisation at As, P and Si. The calculation is scalar-relativistic, with no spin–orbit coupling, and so has no g shift and no orbital term. It has no vibrations either. Nuclear spins, moments and abundances are from EasySpin's table, after Stone (IAEA INDC(NDS)-0658 and 0650).", "lab_check": "For nuclei other than transition-metal guests' own, the method passed its check against 73 measured couplings of 45 centres: HSE06's median error in a coupling's size was 7%, with 65 within 30%. DD-PBE0's was 7%, r²SCAN's 10% and PBEsol's 19%. HSE06's median error in 16 measured quadrupole couplings' sizes was 8%, and 58 of 71 centres had the point group of their source's model. Signs weren't checked, and many of the measured values were read from abstracts or from others' tables. Another 8 measured centres have no finished calculation.", "known_error": "In tests in HSE06 on a few centres, the largest coupling of the atom with the most spin changed by up to 7% in a cell twice as large (5 centres, in SiC, AlN, Si₃N₄ and HfO₂), by up to 3% with a higher cutoff and finer grids (9 centres), and by under 1% when relaxed further (10). In the first two of those tests, weaker couplings changed by up to 11% and 6%. All of those were at the Γ point. For five more centres in smaller cells of InGaZnO₄, In₂O₃ and ZnO, three of them at a mean-value point, the higher cutoff and finer grids changed none by over 4%. In narrower gaps the spin reaches further, and the errors are larger: for Se⁺ in Si, in PBEsol, 512 sites on a mesh changed the nearest Si's coupling by about 20%, and a weaker one by over a factor of two. Each PAW file was tested on a few small radicals or free ions, against all-electron X2C in PySCF in the same functional, with the coupling's operator by our own code. Each isotope below has VASP's error in a for the worst test with s-like spin, and for the worst with pure p or d spin, whose a comes from polarisation alone, where there was such a test. Those errors are percentages of the all-electron HSE06 value, and a positive one lies on the side away from zero. With p or d spin, much of r²SCAN's and PBEsol's difference from HSE06 in a is this error in the core's treatment, so b and the atoms' spins compare the functionals more fairly. The field gradients weren't tested in that way. Quadrupole couplings of B, Zn, Ga, Ge and In may be somewhat off. Searching 61 defects again, with three times the random moves, found a lower state at 7 of their 183 stable charges (4%).", "definitions": "Couplings are for H = S·A·I, with the state's whole spin S, and include the sign of the isotope's magnetic moment. The isotropic part a is the contact term. The axial part b is half of the dipolar principal value of largest size, so an axial tensor has a + 2b along its axis and a − b across it. At g = 2, 28.0 MHz splits a line by 1 mT. Vzz is the electric field gradient's principal value of largest size, and η is |Vxx − Vyy|/|Vzz|. In the methods other than HSE06, b and Vzz are from the principal values whose axes lie nearest to HSE06's. An atom's spin is the net spin, in electrons, of all the space that is nearer to it than to any other atom, so a vacancy's is shared among its neighbours. The parts by angular momentum are those within its PAW sphere, which misses much of a diffuse orbital and can take in some of a neighbour's. Places are in Å from the defect's middle. They and the axes are in the Cartesian frame of the primitive cell below. A small v is a vacancy.", "notes": ["In the search this charge was never the lowest, at any Fermi level in the gap, so it would be seen only out of equilibrium, as after light or irradiation."], "structure_in_HSE06": {"in_words": "One P lies on a 4-fold site of Si, with 4 O at 1.45 to 1.57 Å. One As lies 0.81 Å from a 4-fold site of Si, with 3 O at 1.82 to 2.07 Å. Those two atoms are 3.87 Å apart.", "atoms_as_element_x_y_z_spin": ["P 1.46 0.01 1.27 0.00", "As -1.46 -0.01 -1.27 0.69", "O 0.67 0.77 0.32 0.04", "O 0.90 -1.35 1.80 0.00", "O 1.71 0.79 2.61 0.00", "O 2.87 -0.39 0.72 0.00", "O -2.09 -0.48 0.37 0.05", "O -1.39 -1.88 -1.76 0.07", "O -2.14 1.92 -0.97 0.05", "O -0.39 -3.75 -3.18 0.00", "O 0.29 -5.05 -5.27 0.00"]}, "spin_on_all_atoms_by_element": {"HSE06": {"As": 0.69, "O": 0.29, "P": 0.0, "Si": 0.02}, "DD-PBE0": {"As": 0.7, "O": 0.28, "P": 0.0, "Si": 0.02}, "r²SCAN": {"As": 0.67, "O": 0.3, "P": 0.01, "Si": 0.02}, "PBEsol": {"As": 0.65, "O": 0.32, "P": 0.01, "Si": 0.03}}, "isotopes": {"⁷⁵As": {"I": "3/2", "γ/2π_MHz/T": 7.315, "Q_barn": 0.314, "natural_abundance_percent": 100.0, "tests_on_radicals": {"with s-like spin": {"all_electron_a_in_HSE06_MHz": 1127, "VASP's_error_percent": {"HSE06": 2, "r²SCAN": -3, "PBEsol": 3}}, "with pure p spin": {"all_electron_a_in_HSE06_MHz": -25.0, "VASP's_error_percent": {"HSE06": 43, "r²SCAN": 218, "PBEsol": -30}}, "VASP's_error_in_b_in_HSE06_percent": 1}}, "³¹P": {"I": "1/2", "γ/2π_MHz/T": 17.251, "natural_abundance_percent": 100.0, "tests_on_radicals": {"with s-like spin": {"all_electron_a_in_HSE06_MHz": 1159, "VASP's_error_percent": {"HSE06": 2, "r²SCAN": -4, "PBEsol": 3}}, "with pure p spin": {"all_electron_a_in_HSE06_MHz": 131, "VASP's_error_percent": {"HSE06": 14, "r²SCAN": -21, "PBEsol": 31}}, "VASP's_error_in_b_in_HSE06_percent": -1}}, "¹⁷O": {"I": "5/2", "γ/2π_MHz/T": -5.774, "Q_barn": -0.0256, "natural_abundance_percent": 0.038, "tests_on_radicals": {"with s-like spin": {"all_electron_a_in_HSE06_MHz": -275, "VASP's_error_percent": {"HSE06": 3, "r²SCAN": 15, "PBEsol": 6}}, "with pure p spin": {"all_electron_a_in_HSE06_MHz": -58.8, "VASP's_error_percent": {"HSE06": 5, "r²SCAN": 69, "PBEsol": 19}}, "VASP's_error_in_b_in_HSE06_percent": 2}}, "²⁹Si": {"I": "1/2", "γ/2π_MHz/T": -8.465, "natural_abundance_percent": 4.6832, "tests_on_radicals": {"with s-like spin": {"all_electron_a_in_HSE06_MHz": -416, "VASP's_error_percent": {"HSE06": 1, "r²SCAN": -5, "PBEsol": 2}}, "with pure p spin": {"all_electron_a_in_HSE06_MHz": -145, "VASP's_error_percent": {"HSE06": 3, "r²SCAN": -15, "PBEsol": 8}}, "VASP's_error_in_b_in_HSE06_percent": -1}}}, "about_the_shells": "No symmetry was imposed on the runs. The approximate point group has those of the crystal's operations that keep the nearby atoms within 0.07 Å (0.2 Å in a flexible network, if its bonds match), and the main spins and their couplings within 15%, in HSE06 or on a mesh if one was run. Spins and tensors are averaged over it, since the supercell and its k-point often have less symmetry than the defect. Where they split like nuclei by more than that, the group found is too low. A shell is the nuclei of one element that lie about as far from the defect's middle and whose principal values match within about 5% of the largest, by symmetry or by chance. Its values are their mean, and its place, neighbours and axis are those of one of them. Only the defect's own atoms, those with the most spin and the most strongly coupled are given, and none that lies nearly as close to the defect's image in the next cell. The values are for one frozen structure, whose spin can be gathered on fewer atoms than ESR finds. A real centre that hops or tunnels between like distortions shows their average, and one on another of the host's sites may differ.", "approximate_point_group": "C1", "shells": [{"nucleus": "⁷⁵As", "count": 1, "role": "the defect's own and the one with the most spin in HSE06", "place_Å": "-1.46 -0.01 -1.27", "neighbours": "3 O at 1.82 to 2.07 Å", "spin_on_each_atom": {"HSE06": 0.686, "DD-PBE0": 0.7, "r²SCAN": 0.671, "PBEsol": 0.646}, "spin_in_its_sphere_in_HSE06": {"s": 0.005, "p": 0.399, "d": 0.007}, "isotropic_a_MHz": {"HSE06": -77.5, "DD-PBE0": -30.3, "PBEsol": -114}, "axial_b_MHz": {"HSE06": 302, "DD-PBE0": 312, "r²SCAN": 302, "PBEsol": 279}, "principal_values_in_HSE06_MHz": [527, -390, -370], "axis_of_b_in_HSE06": "0.90 0.06 0.43", "quadrupole_coupling_eQVzz/h_MHz": {"HSE06": -257, "DD-PBE0": -267, "r²SCAN": -255, "PBEsol": -236}, "η_in_HSE06": 0.34}, {"nucleus": "³¹P", "count": 1, "role": "the defect's own", "place_Å": "1.46 0.01 1.27", "from_the_nearest_atom_with_the_most_spin_Å": 3.87, "neighbours": "4 O at 1.45 to 1.57 Å", "spin_on_each_atom": {"HSE06": 0.004, "DD-PBE0": 0.004, "r²SCAN": 0.005, "PBEsol": 0.006}, "spin_in_its_sphere_in_HSE06": {"s": 0.001, "p": 0.002, "d": 0.001}, "isotropic_a_MHz": {"HSE06": 22.5, "DD-PBE0": 18.4, "r²SCAN": 26.9, "PBEsol": 30.2}, "axial_b_MHz": {"HSE06": 2.23, "DD-PBE0": 2.04, "r²SCAN": 2.63, "PBEsol": 2.62}, "principal_values_in_HSE06_MHz": [27.0, 20.9, 19.7], "axis_of_b_in_HSE06": "-0.09 0.95 -0.29"}, {"nucleus": "¹⁷O", "count": 1, "place_Å": "0.67 0.77 0.32", "from_the_nearest_atom_with_the_most_spin_Å": 2.76, "neighbours": "1 P at 1.45 Å", "spin_on_each_atom": {"HSE06": 0.045, "DD-PBE0": 0.044, "r²SCAN": 0.046, "PBEsol": 0.047}, "spin_in_its_sphere_in_HSE06": {"s": 0.005, "p": 0.014}, "isotropic_a_MHz": {"HSE06": -50.4, "DD-PBE0": -50.0, "r²SCAN": -56.5, "PBEsol": -52.1}, "core's_part_of_a_in_HSE06_MHz": 1.45, "axial_b_MHz": {"HSE06": -2.97, "DD-PBE0": -2.93, "r²SCAN": -3.27, "PBEsol": -3.16}, "principal_values_in_HSE06_MHz": [-56.4, -47.5, -47.4], "axis_of_b_in_HSE06": "0.54 0.46 0.70", "quadrupole_coupling_eQVzz/h_MHz": {"HSE06": -4.25, "DD-PBE0": -4.36, "r²SCAN": -4.1, "PBEsol": -3.92}, "η_in_HSE06": 0.21}, {"nucleus": "¹⁷O", "count": 1, "place_Å": "-1.39 -1.88 -1.76", "from_the_nearest_atom_with_the_most_spin_Å": 1.93, "neighbours": "1 Si at 1.57 Å and 1 As at 1.93 Å", "spin_on_each_atom": {"HSE06": 0.065, "DD-PBE0": 0.063, "r²SCAN": 0.069, "PBEsol": 0.072}, "spin_in_its_sphere_in_HSE06": {"s": 0.002, "p": 0.039}, "isotropic_a_MHz": {"HSE06": -18.4, "DD-PBE0": -19.6, "r²SCAN": -27.1, "PBEsol": -16.3}, "core's_part_of_a_in_HSE06_MHz": 6.73, "axial_b_MHz": {"HSE06": -9.52, "DD-PBE0": -9.25, "r²SCAN": -9.96, "PBEsol": -10.0}, "principal_values_in_HSE06_MHz": [-37.4, -9.68, -8.05], "axis_of_b_in_HSE06": "0.88 -0.16 0.45", "quadrupole_coupling_eQVzz/h_MHz": {"HSE06": -3.3, "DD-PBE0": -3.38, "r²SCAN": -3.15, "PBEsol": -3.09}, "η_in_HSE06": 0.83}, {"nucleus": "¹⁷O", "count": 1, "place_Å": "-2.09 -0.48 0.37", "from_the_nearest_atom_with_the_most_spin_Å": 1.82, "neighbours": "1 Si at 1.59 Å and 1 As at 1.82 Å", "spin_on_each_atom": {"HSE06": 0.047, "DD-PBE0": 0.047, "r²SCAN": 0.051, "PBEsol": 0.05}, "spin_in_its_sphere_in_HSE06": {"s": 0.001, "p": 0.025}, "isotropic_a_MHz": {"HSE06": -7.75, "DD-PBE0": -10.3, "r²SCAN": -16.6, "PBEsol": -3.59}, "core's_part_of_a_in_HSE06_MHz": 4.72, "axial_b_MHz": {"HSE06": -6.79, "DD-PBE0": -6.6, "r²SCAN": -6.97, "PBEsol": -7.14}, "principal_values_in_HSE06_MHz": [-21.3, -1.27, -0.65], "axis_of_b_in_HSE06": "0.84 0.13 0.52", "quadrupole_coupling_eQVzz/h_MHz": {"HSE06": -6.79, "DD-PBE0": -6.93, "r²SCAN": -6.7, "PBEsol": -6.43}, "η_in_HSE06": 0.43}, {"nucleus": "¹⁷O", "count": 1, "place_Å": "-2.14 1.92 -0.97", "from_the_nearest_atom_with_the_most_spin_Å": 2.07, "neighbours": "1 Si at 1.58 Å and 1 As at 2.07 Å", "spin_on_each_atom": {"HSE06": 0.054, "DD-PBE0": 0.052, "r²SCAN": 0.056, "PBEsol": 0.058}, "spin_in_its_sphere_in_HSE06": {"p": 0.037}, "isotropic_a_MHz": {"HSE06": -1.05, "DD-PBE0": -2.2, "r²SCAN": -5.81, "PBEsol": 0.29}, "core's_part_of_a_in_HSE06_MHz": 6.64, "axial_b_MHz": {"HSE06": -9.41, "DD-PBE0": -9.35, "r²SCAN": -9.95, "PBEsol": -9.32}, "principal_values_in_HSE06_MHz": [-19.9, 9.33, 7.39], "axis_of_b_in_HSE06": "0.46 0.77 0.44", "quadrupole_coupling_eQVzz/h_MHz": {"HSE06": 2.61, "DD-PBE0": 2.65, "r²SCAN": 2.5, "PBEsol": 2.45}, "η_in_HSE06": 0.95}, {"nucleus": "²⁹Si", "count": 1, "place_Å": "-3.46 -0.12 1.10", "from_the_nearest_atom_with_the_most_spin_Å": 3.11, "neighbours": "4 O at 1.59 to 1.63 Å", "spin_on_each_atom": {"HSE06": 0.004, "DD-PBE0": 0.004, "r²SCAN": 0.005, "PBEsol": 0.005}, "spin_in_its_sphere_in_HSE06": {"s": 0.002, "p": 0.002, "d": 0.001}, "isotropic_a_MHz": {"HSE06": -14.7, "DD-PBE0": -13.9, "r²SCAN": -16.1, "PBEsol": -16.1}, "axial_b_MHz": {"HSE06": -1.31, "DD-PBE0": -1.26, "r²SCAN": -1.38, "PBEsol": -1.43}, "principal_values_in_HSE06_MHz": [-17.3, -13.5, -13.3], "axis_of_b_in_HSE06": "-0.48 0.31 0.82"}, {"nucleus": "¹⁷O", "count": 1, "place_Å": "-3.75 1.24 -3.10", "from_the_nearest_atom_with_the_most_spin_Å": 3.19, "neighbours": "2 Si at 1.61 to 1.64 Å", "spin_on_each_atom": {"HSE06": 0.038, "DD-PBE0": 0.037, "r²SCAN": 0.039, "PBEsol": 0.04}, "spin_in_its_sphere_in_HSE06": {"s": 0.001, "p": 0.014}, "isotropic_a_MHz": {"HSE06": -9.56, "DD-PBE0": -9.44, "r²SCAN": -11.3, "PBEsol": -11.0}, "core's_part_of_a_in_HSE06_MHz": 2.54, "axial_b_MHz": {"HSE06": -3.53, "DD-PBE0": -3.51, "r²SCAN": -3.92, "PBEsol": -3.62}, "principal_values_in_HSE06_MHz": [-16.6, -6.06, -6.0], "axis_of_b_in_HSE06": "0.66 -0.63 0.42", "quadrupole_coupling_eQVzz/h_MHz": {"HSE06": -5.42, "DD-PBE0": -5.51, "r²SCAN": -5.21, "PBEsol": -5.15}, "η_in_HSE06": 0.35}], "agreement_between_methods": {"about": "Each is against HSE06. The overlap is 1 − Σ|s − s′|/Σ(|s| + |s′|) over all atoms, and is 1 where their spins are the same. The counts and the mean are over the shells above that have a principal value of 5 MHz or more in HSE06, and the mean is of the changes' sizes, in the principal value whose axis lies nearest to that of HSE06's largest.", "DD-PBE0": {"overlap_of_the_atoms'_spins": 0.99, "shells_with_the_same_sign_of_a": "8 of 8", "same_strongest_shell": true, "mean_change_in_the_largest_principal_value_percent": 7}, "r²SCAN": {"overlap_of_the_atoms'_spins": 0.98, "shells_with_the_same_sign_of_a": "8 of 8", "same_strongest_shell": true, "mean_change_in_the_largest_principal_value_percent": 21}, "PBEsol": {"overlap_of_the_atoms'_spins": 0.96, "shells_with_the_same_sign_of_a": "7 of 8", "same_strongest_shell": true, "mean_change_in_the_largest_principal_value_percent": 12}}, "host_crystal": {"space_group": "P3_221", "primitive_cell_Å": ["4.9192 0.0000 0.0000", "-2.4596 4.2602 0.0000", "0.0000 0.0000 5.4160"], "supercell_matrix": [[-2, 1, 0], [-2, -3, 0], [2, 1, 2]], "nearest_image_Å": 13}, "run_times": ["a rough start in PBEsol or PBEsol+U, an HSE06 relaxation, and the couplings in HSE06 and then in the three other methods, in VASP (144 atoms): 13,407 s on 16 vCPUs (AMD EPYC)."]}